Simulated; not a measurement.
{"formula": "TiGeO4", "space_group": "Cmmm", "property": "dielectric response", "method": {"name": "r²SCAN perturbation theory, at 0 K", "program": "dft", "known_error": "In our tests against measurements, in r²SCAN, electronic permittivities over 5, in transition metals' compounds, were typically 16% too high (12 crystals), and static ones over 40 were from 6 to 130% too high, the largest worst (8, mostly measured at room temperature)."}, "notes": ["The indices and the reflectance, at normal incidence, hold well below the gap and above the vibrations, and the polarisability is by Clausius and Mossotti's relation. A single permittivity is a mean over directions, and the single index and the reflectance follow from the mean electronic permittivity. The principal indices are listed lowest first, and the birefringence is their spread.", "Tensors have x along a and y in the plane of a and b, and a Born tensor is that of the atom at its site's listed position, with a row for each direction of the field. An element's sites are numbered in the structure's order.", "The listed frequencies are harmonic, at Γ and transverse, with each degenerate set given once. Stability away from Γ wasn't calculated.", "The remaining notes are on the crystal's structure and ground state.", "The gap in r²SCAN is typically 20 to 30% too narrow, by our tests."], "values": {"static_permittivity": 56.1, "electronic_permittivity": 5.38, "ionic_permittivity": 50.7, "refractive_index": 2.32, "principal_refractive_indices": [2.199, 2.285, 2.466], "birefringence": 0.267, "reflectance_below_the_gap": 0.158, "electronic_polarisability_Å3_per_formula_unit": 8.4, "static_permittivity_tensor": [[23.1, 0, 0], [0, 35.9, 0], [0, 0, 109]], "electronic_permittivity_tensor": [[4.83, 0, 0], [0, 5.22, 0], [0, 0, 6.08]], "born_charges_e": [{"site": "Ti", "mean": 5.71, "tensor": [[3.96, 0, 0], [0, 5.77, 0], [0, 0, 7.39]]}, {"site": "Ge", "mean": 4.86, "tensor": [[5.62, 0, 0], [0, 4.52, 0], [0, 0, 4.45]]}, {"site": "O1", "mean": -2.78, "tensor": [[-3.39, 0, 0], [0, -1.31, 0], [0, 0, -3.65]]}, {"site": "O2", "mean": -2.5, "tensor": [[-1.4, 0, 0], [0, -3.84, 0], [0, 0, -2.27]]}], "infrared_active_frequencies_cm-1": [117, 244, 281, 293, 383, 385, 529, 539, 614], "permittivity_that_each_adds": [27.1, 9.12, 5.41, 7.13, 0.02, 0.16, 0.16, 0.94, 0.66], "other_optical_frequencies_cm-1": [155, 453, 464, 478, 639, 826], "highest_polar_longitudinal_frequency_cm-1": 813}, "structure": {"cell": {"a": 6.384, "b": 6.42, "c": 2.894}, "sites": [["Ti", "2a", 0, 0, 0], ["Ge", "2c", 0.5, 0, 0.5], ["O", "4h", 0.2002, 0, 0.5], ["O", "4i", 0, 0.3098, 0]], "relaxed_in": "r²SCAN", "starting_structure": "a calculated one, made by putting other elements into a structure from the Materials Project or the Crystallography Open Database and relaxing it with the learned potential PET-OMat"}, "ground_state": {"method": "r²SCAN", "program": "dft", "energy_above_hull_meV_per_atom": 15, "magnetic_order": "none"}, "notes_on_the_results": {"notes": ["Of the 50.7 that the ions add to the mean permittivity, 27.1 comes from the vibration at 117 cm⁻¹ (kinetic energy 74% Ti and 16% Ge), 9.12 from that at 244 cm⁻¹ (63% O and 31% Ti) and 7.13 from that at 293 cm⁻¹ (67% O and 33% Ge). The polar vibrations' mean frequency, weighted by what each adds and taken over inverse squares, is 149 cm⁻¹.", "The lowest optical vibration's kinetic energy is 74% Ti and 16% Ge, and the highest one's 100% O.", "The structure's symmetry forbids piezoelectricity."]}, "run_times": {"this_property": ["r²SCAN DFPT Γ-point phonons, permittivity and Born charges with their ground state (6 atoms, 252 k-points, further k-points of its own for the field's response): 43 s on 4 vCPUs (Intel Xeon 6975P-C).", "r²SCAN DFPT Γ-point phonons with their ground state (6 atoms, 1,000 k-points): 91 s on 4 vCPUs (Intel Xeon Platinum 8488C).", "Together these used 8.9 vCPU-minutes."]}}